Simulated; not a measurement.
{"formula": "Zn2Ti3O8", "space_group": "C2/m", "property": "surface energy and band edges", "of": {"face": "(1 1 0)", "termination": "O, with O at 0.26 Å and Zn at 0.38 Å beneath it as cut"}, "method": {"name": "r²SCAN on a slab, with HSE06 for the band edges that are marked so", "program": "dft", "known_error": "In our tests on ten faces, ionisation energies were on average 0.4 eV off in HSE06 and 0.8 in r²SCAN, and up to 1.1 and 1.7 too low (MgO), and seven faces' affinities 0.3 and 0.4 eV off on average, and up to 0.9 and 1.2; the surface energy is untested."}, "notes": ["The cut breaks 7.0 Ti–O (1.90 Å) and 7.0 Zn–O (1.95 Å) bonds per nm², for the two new faces together.", "The slab is bare and stoichiometric. A learned potential (PET-OMat) chose its cut and starting positions, from which r²SCAN relaxed it, with its middle held. A reconstruction may have been missed.", "The remaining notes are on the crystal's structure and ground state.", "The gap in r²SCAN is typically 20 to 30% too narrow, by our tests."], "structure": {"cell": {"a": 10.193, "b": 5.997, "c": 5.074, "beta": 111.5}, "sites": [["Zn", "4i", 0.3157, 0, 0.846], ["Ti", "2a", 0, 0, 0], ["Ti", "4h", 0, 0.2661, 0.5], ["O", "4i", 0.1112, 0, 0.7495], ["O", "4i", 0.3898, 0, 0.2744], ["O", "8j", 0.1062, 0.2319, 0.2573]], "relaxed_in": "r²SCAN", "starting_structure": "a calculated one from the Alexandria database", "slab": {"atoms": 52, "thickness_A": 20.3, "surface_cell": {"a": 5.07, "b": 5.91, "gamma": 71.6}}}, "values": {"surface_energy_J_per_m2": 1.15, "ionisation_energy_eV": 6.95, "electron_affinity_eV": 4.23, "ionisation_energy_hse06_eV": 7.66, "electron_affinity_hse06_eV": 3.73, "gap_at_face_eV": 2.72, "tensile_surface_stress_averaged_over_directions_N_per_m": -1.1, "outer_atoms_move_out_from_slab_middle_A": {"O": 0.0}}, "ground_state": {"method": "r²SCAN", "program": "dft", "energy_above_hull_meV_per_atom": 47, "magnetic_order": "none"}, "notes_on_the_results": {"notes": ["The remaining notes are on the crystal's structure and ground state.", "The crystal lies 47 meV per atom above another structure of this formula, one from the Materials Project in space group P4_332."]}, "run_times": {"this_property": ["The learned potential PET-OMat, first guess at the structure, which DFT may not use (13 atoms): 7 s on 4 vCPUs (AMD EPYC).", "The learned potential PET-OMat, screening and relaxations of candidate slabs, 3 runs (at most 128 atoms): from 1.8 min (1 face) to 7.5 min (14 faces) on 16 vCPUs (AMD EPYC), summing to 11 min.", "r²SCAN relaxation in a fixed cell, 6 runs (cell with vacuum): from 14 s (39 atoms, 12 k-points, 5 steps) to 36 s (78 atoms, 9 k-points, 7 steps) on 16 vCPUs (AMD EPYC), summing to 2.5 min.", "r²SCAN single point, 8 runs (cell with vacuum): from 11 s (39 atoms, 9 k-points) to 30 s (78 atoms, 12 k-points) on 16 vCPUs (AMD EPYC), summing to 2.3 min.", "r²SCAN single point, 4 runs: from 11 s (13 atoms, 80 k-points) to 21 s (39 atoms, 9 k-points, cell with vacuum) on 4 vCPUs (AMD EPYC), summing to 57 s.", "r²SCAN single point with band energies, 3 runs (cell with vacuum): from 35 s (52 atoms, 16 k-points, bands at 38 k-points) to 67 s (78 atoms, 12 k-points, bands at 29 k-points) on 16 vCPUs (AMD EPYC), summing to 2.5 min.", "r²SCAN single point with band energies, 2 runs (13 atoms, bands at 1 k-point): 8 s (48 k-points) and 9 s (64 k-points) on 4 vCPUs (AMD EPYC).", "HSE06 single point with band energies (13 atoms, 64 k-points, bands at 1 k-point): 21 s on 16 vCPUs (AMD EPYC).", "HSE06 single point, 3 runs (cell with vacuum): from 34 s (39 atoms, 9 k-points) to 71 s (52 atoms, 6 k-points) on 16 vCPUs, summing to 2.7 min.", "Together these used 5.8 vCPU-hours.", "These runs were for 3 cuts of its faces together."]}}